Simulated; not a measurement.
{"formula": "NdSbO4", "space_group": "P2_1/c", "property": "orbital make-up of the electronic states", "method": {"name": "r²SCAN, with Löwdin's projections of the states", "program": "our DFT code", "known_error": "In our tests on 61 crystals, our DFT code and VASP agreed within 0.05 eV on a centre and 1 point on a share nine times in ten, but another choice of orbitals often changes a share by 10 to 60% of itself, and typically moves a centre by 0.1 eV, or by 0.3 for an early metal's d and 0.7 for a metal's p."}, "notes": ["Our DFT code projects the states on free atoms' orbitals, made orthogonal by Löwdin's method, and our own script averages over energy, so counts and shares are approximate.", "A shell's centre is the mean energy of the middle 80% of its filled states, over all its element's atoms, and its marks are the means around their 10% and 90% points. Its count includes its share of the bonds, so a formally empty shell has one too.", "What a shell has below the lowest energy that is counted, as in the 2s bands of N, O and F, is left out, so its count can be short.", "Energies are from the valence-band top, and states are counted down to −12 eV, or −17 for Sb 5s. A shell may have gaps between its marks, so its centre is a mean and needn't be a level. Weight in a distant band can pull a mark far out, and the centre too.", "The shares of the highest filled and the lowest empty state are means over any states that are degenerate with them. Those within 0.3 eV can differ, since a flatter band nearby can outweigh that state.", "The rest of the states lies in shells that aren't named, such as most elements' outer s, or in no orbital, as between the atoms. Most metals' empty p shells aren't projected on, so their neighbours' counts and shares take in part of that weight.", "The d shell of Nd is wide enough to take in part of the neighbours' states, so its weight in the filled states can be too high.", "These states are calculated without spin–orbit coupling, which would split Sb 5p.", "The remaining notes are on the crystal's structure and ground state.", "Nd is calculated as trivalent, with its 4f electrons held in the core, so their moment and levels are left out. Its PAW file is pslibrary's, regenerated with an added f projector that was set by agreement with VASP.", "The gap in r²SCAN is usually too narrow, but the 4f levels that are left out, above all Pr's and Tb's, can really lie inside a wide gap, and make the real one narrower still.", "The ground state's values with spin–orbit coupling are our DFT code's without it, plus the changes that VASP finds in r²SCAN, since our DFT code can't add it with our PAW files that hold 4f electrons in the core."], "caution": "The crystal's structure or ground state is in some doubt; see the notes after the results.", "structure": {"cell": {"a": 7.678, "b": 5.52, "c": 7.675, "beta": 100.36}, "sites": [["Nd", "4e", 0.1508, 0.2258, 0.3994], ["Sb", "4e", 0.3365, 0.7317, 0.1987], ["O", "4e", 0.1203, 0.5237, 0.1735], ["O", "4e", 0.1729, 0.5032, 0.6298], ["O", "4e", 0.3325, 0.6417, 0.9452], ["O", "4e", 0.4398, 0.0886, 0.7968]], "relaxed_in": "r²SCAN", "starting_structure": "a calculated one from the Materials Project"}, "values": {"filled_shells": {"Nd 5d": {"electrons_per_atom": 1.1, "centre_eV": -2.18, "lower_mark_eV": -4.3, "upper_mark_eV": -0.7}, "Sb 5s": {"electrons_per_atom": 0.7, "centre_eV": -7.76, "lower_mark_eV": -10.7, "upper_mark_eV": -4.7}, "Sb 5p": {"electrons_per_atom": 1.1, "centre_eV": -4.28, "lower_mark_eV": -6.3, "upper_mark_eV": -2.5}, "O 2p": {"electrons_per_atom": 5.0, "centre_eV": -1.84, "lower_mark_eV": -5.0, "upper_mark_eV": -0.3}}, "shares_within_0.3_eV_of_the_valence_band_top_percent": {"O 2p": 96, "Nd 5d": 2, "the rest": 2}, "shares_within_0.3_eV_of_the_conduction_band_bottom_percent": {"O 2p": 34, "Sb 5s": 33, "Sb 5p": 4, "Nd 5d": 1, "the rest": 28}, "shares_of_the_highest_filled_state_percent": {"O 2p": 96, "Nd 5d": 1, "the rest": 2}, "shares_of_the_lowest_empty_state_percent": {"Sb 5s": 31, "O 2p": 31, "Sb 5p": 3, "the rest": 34}}, "ground_state": {"method": "r²SCAN", "program": "our DFT code", "energy_above_hull_meV_per_atom": 0, "magnetic_order_without_4f_moments": "none"}, "notes_on_the_results": {"notes": ["The remaining notes are on the crystal's structure and ground state.", "Learned potentials relaxed some other structures of this formula and put them higher, and DFT didn't calculate them, so one may still be lower."]}, "run_times": {"this_property": ["Our DFT code, r²SCAN single point with density of states (24 atoms, 80 k-points, 640-point k-mesh for the density of states): 49 s on 16 vCPUs (AMD EPYC)."]}}